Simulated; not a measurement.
{"formula": "Y3Mg7Ir4", "space_group": "C2/m", "property": "plasma frequency and Fermi velocity", "method": {"name": "r²SCAN", "program": "The DFT code and BoltzTraP2 26.3.1", "known_error": "In our tests on 28 metals, its plasma frequencies missed the measured ones by 13% in the median and were mostly too high, most of all in the magnets Fe and FeSn, at 1.7 and 2.6 times the measured."}, "notes": ["BoltzTraP2 interpolated the bands from 1580 irreducible k-points. The sums over the Fermi surface are at 300 K, without spin–orbit coupling. The plasma frequency is Drude's, unscreened. All electrons are taken to have one mean free path λ, which isn't calculated. Correlations that make electrons heavier are left out."], "values": {"plasma_frequency_eV": 3.26, "rms_fermi_velocity_1e5_m_per_s": 4.36, "resistivity_times_mean_free_path_1e-16_ohm_m2": 22.0, "lowest_plasma_frequency_eV": 2.79, "highest_plasma_frequency_eV": 3.52, "resistivity_times_mean_free_path_along_best_axis_1e-16_ohm_m2": 18.2, "resistivity_times_mean_free_path_along_worst_axis_1e-16_ohm_m2": 30.1}, "structure": {"cell": {"a": 15.943, "b": 4.139, "c": 10.409, "beta": 124.26}, "sites": [["Y", "2a", 0, 0, 0], ["Y", "4i", 0.2991, 0, 0.2789], ["Mg", "2c", 0, 0, 0.5], ["Mg", "4i", 0.171, 0, 0.4303], ["Mg", "4i", 0.3204, 0, 0.9897], ["Mg", "4i", 0.4875, 0, 0.7135], ["Ir", "4i", 0.1097, 0, 0.8083], ["Ir", "4i", 0.336, 0, 0.7444]], "relaxed_in": "r²SCAN", "starting_structure": "a calculated one from the Alexandria database"}, "ground_state": {"method": "r²SCAN", "program": "dft", "energy_above_hull_meV_per_atom": 75, "magnetic_order": "none"}, "notes_on_the_results": {"notes": ["The plasma frequency is 3.52 eV along b, 3.42 at 14° from the normal to the bc plane and 2.79 at 14° from c, with a root mean square of 3.26. On their own k-mesh, these sums have 0.43 states per eV and atom at the Fermi level.", "The resistivity times λ is 18.2 × 10⁻¹⁶ Ω m² along b, 20.6 at 2° from the normal to the bc plane and 30.1 at 2° from c, with a harmonic mean of 22.0."]}, "run_times": {"this_property": ["r²SCAN single point with band energies, 8 runs (14 atoms, 160 k-points): from 10 s (bands at 85 k-points) to 58 s (bands at 790 k-points) on 16 vCPUs, summing to 4.6 min.", "BoltzTraP2, band interpolation and Boltzmann transport, 4 runs (14 atoms, 8 bands): from 4 s (85 irreducible k-points) to 13 s (1,580 irreducible k-points) on 4 vCPUs (AMD EPYC), summing to 26 s.", "Together these used 76 vCPU-minutes."]}}